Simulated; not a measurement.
{"formula": "C14H20CaO2", "space_group": "Fdd2", "property": "electric field gradients and quadrupole couplings", "method": {"name": "r²SCAN+rVV10", "program": "dft", "known_error": "In our tests on 74 crystals, 83 quadrupole couplings of various elements lay typically 10% from the measured ones, and within 25% four times in five, though small ones can be far off."}, "notes": ["The gradients are for atoms at rest. Vzz is the tensor's principal value of largest size. A coupling is the size of eQVzz/h, for the isotope's tabulated quadrupole moment Q (Stone, IAEA, INDC(NDS)-0833, 2021). A site's number counts its element's sites in the structure's order.", "Our tests had no ²H. Where water or a CH₃, NH₃ or NH₄ group turns, a measured coupling is an average, and can be far smaller.", "The remaining notes are on the crystal's structure and ground state.", "In a crystal of molecules, the gap in r²SCAN+rVV10 was typically 35 to 45% narrower than by G₀W₀ in our tests."], "caution": "Some of these results are doubtful; see the notes after them.", "values": {"sites": {"Ca": {"Vzz_1e21_V_per_m2": 2.35, "asymmetry": 0.17, "isotope": "43Ca", "quadrupole_coupling_size_MHz": 2.32, "highest_NQR_line_MHz": 0.496}, "H1": {"Vzz_1e21_V_per_m2": 2.96, "asymmetry": 0.06, "isotope": "2H", "quadrupole_coupling_size_MHz": 0.205, "highest_NQR_line_MHz": 0.157}, "H2": {"Vzz_1e21_V_per_m2": 3.0, "asymmetry": 0.07, "isotope": "2H", "quadrupole_coupling_size_MHz": 0.207, "highest_NQR_line_MHz": 0.159}, "H3": {"Vzz_1e21_V_per_m2": 2.59, "asymmetry": 0.08, "isotope": "2H", "quadrupole_coupling_size_MHz": 0.179, "highest_NQR_line_MHz": 0.138}, "H4": {"Vzz_1e21_V_per_m2": 2.58, "asymmetry": 0.1, "isotope": "2H", "quadrupole_coupling_size_MHz": 0.178, "highest_NQR_line_MHz": 0.138}, "H5": {"Vzz_1e21_V_per_m2": 2.96, "asymmetry": 0.07, "isotope": "2H", "quadrupole_coupling_size_MHz": 0.205, "highest_NQR_line_MHz": 0.157}, "H6": {"Vzz_1e21_V_per_m2": 3.04, "asymmetry": 0.07, "isotope": "2H", "quadrupole_coupling_size_MHz": 0.21, "highest_NQR_line_MHz": 0.161}, "H7": {"Vzz_1e21_V_per_m2": 2.66, "asymmetry": 0.1, "isotope": "2H", "quadrupole_coupling_size_MHz": 0.184, "highest_NQR_line_MHz": 0.143}, "H8": {"Vzz_1e21_V_per_m2": 2.53, "asymmetry": 0.09, "isotope": "2H", "quadrupole_coupling_size_MHz": 0.175, "highest_NQR_line_MHz": 0.135}, "H9": {"Vzz_1e21_V_per_m2": 3.06, "asymmetry": 0.07, "isotope": "2H", "quadrupole_coupling_size_MHz": 0.211, "highest_NQR_line_MHz": 0.162}, "H10": {"Vzz_1e21_V_per_m2": 2.74, "asymmetry": 0.11, "isotope": "2H", "quadrupole_coupling_size_MHz": 0.189, "highest_NQR_line_MHz": 0.147}, "C1": {"Vzz_1e21_V_per_m2": 4.17, "asymmetry": 0.14}, "C2": {"Vzz_1e21_V_per_m2": 1.46, "asymmetry": 0.12}, "C3": {"Vzz_1e21_V_per_m2": 1.22, "asymmetry": 0.18}, "C4": {"Vzz_1e21_V_per_m2": 1.32, "asymmetry": 0.19}, "C5": {"Vzz_1e21_V_per_m2": 1.34, "asymmetry": 0.08}, "C6": {"Vzz_1e21_V_per_m2": 4.57, "asymmetry": 0.05}, "C7": {"Vzz_1e21_V_per_m2": 1.21, "asymmetry": 0.28}, "O": {"Vzz_1e21_V_per_m2": -19.0, "asymmetry": 0.83, "Vzz_axis": "at 88° to its shortest bond (to C)", "isotope": "17O", "quadrupole_coupling_size_MHz": 11.7, "highest_NQR_line_MHz": 3.19}}}, "structure": {"cell": {"a": 13.443, "b": 21.622, "c": 8.993}, "sites": [["Ca", "8a", 0, 0, 0.0067], ["H", "16b", 0.0112, 0.2666, 0.1728], ["H", "16b", 0.0635, 0.3166, 0.437], ["H", "16b", 0.0368, 0.0528, 0.5545], ["H", "16b", 0.0666, 0.3392, 0.0051], ["H", "16b", 0.0854, 0.3757, 0.6792], ["H", "16b", 0.0744, 0.1497, 0.1684], ["H", "16b", 0.0882, 0.1428, 0.7039], ["H", "16b", 0.1149, 0.499, 0.1481], ["H", "16b", 0.0903, 0.4796, 0.8426], ["H", "16b", 0.1119, 0.1271, 0.8959], ["C", "16b", 0.0425, 0.0226, 0.6521], ["C", "16b", 0.0509, 0.2438, 0.2617], ["C", "16b", 0.0787, 0.27, 0.3999], ["C", "16b", 0.0837, 0.1819, 0.2593], ["C", "16b", 0.1182, 0.4193, 0.6459], ["C", "16b", 0.1098, 0.1074, 0.7843], ["C", "16b", 0.1214, 0.4738, 0.7326], ["O", "16b", 0.0374, 0.0589, 0.7848]], "relaxed_in": "r²SCAN+rVV10", "starting_structure": "a measured one from the Crystallography Open Database"}, "ground_state": {"method": "r²SCAN+rVV10", "program": "dft", "energy_above_hull_meV_per_atom": 217, "magnetic_order": "none"}, "notes_on_the_results": {"notes": ["By Löwdin's projections, O's p orbital along the axis of Vzz holds 1.89 electrons, and the two across it 1.43 each on average. These counts move charge from anions to cations, so they compare only between sites with like neighbours, and to about 0.03 electron. In our tests such counts followed large changes of a gradient, but not always those of about 10%.", "Where the asymmetry is near 1, Vzz's sign and axis say little.", "The remaining notes are on the crystal's structure and ground state.", "Its volume ends 7% smaller than in the measured structure from which it began. The calculation leaves out thermal and zero-point expansion."]}, "run_times": {"this_property": ["r²SCAN+rVV10 single point with electric field gradients (74 atoms, 63 k-points): 27 s on 16 vCPUs (AMD EPYC).", "r²SCAN+rVV10 single point (74 atoms, 63 k-points): 39 s on 16 vCPUs (AMD EPYC).", "Together these used 18 vCPU-minutes."]}}